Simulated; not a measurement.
{"conductor": "W (bcc)", "grain_boundary": "asymmetric 52.2° boundary (3 -4 0)/(2 -11 10) (Σ75)", "guest": "O", "series": ["One O atom in each repeat of the asymmetric 52.2° boundary (3 -4 0)/(2 -11 10) (Σ75) of W (bcc)"], "method_of_the_energies": "Plane-wave PAW DFT in our DFT code, at 0 K, without vibrations or spin–orbit coupling. The periodic cell has 294 atoms, and two boundaries about 16 Å apart, which an inversion makes alike. r²SCAN relaxed its atoms (to 0.015 eV/Å, on a coarser mesh, and without the program's test for saddles) and its third vector. The energies are single points on a mesh of 14 k-points in the whole zone, in a single layer along the normal, with a Gaussian smearing of 0.15 eV extrapolated to none, and with the search for lower electronic states on. Those in PBEsol and RPBE are on r²SCAN's structures, scaled evenly to each method's own bulk volume. The plane waves fade out smoothly around 540 eV in r²SCAN, 510 eV in PBEsol and 510 eV in RPBE. The segregation energy is the cost of moving the guest to the boundary from the perfect crystal, so a negative one favours the boundary. In the perfect crystal the guest has the lowest of 4 forms that r²SCAN relaxed, in holes that a learned potential proposed or in an atom's place. That cell is fixed, and has 144 sites and 64 k-points. Any of the host's atoms that are gained or lost count at the bulk's energy. The clean boundary has the same cutoffs and k-points.", "method_of_the_resistance": "Landauer transmission at zero bias between two semi-infinite perfect crystals, from plane-wave PAW DFT in our DFT code, in r²SCAN, PBEsol and LAK (the meta-GGA of Lebeda, Aschebrock and Kümmel), all on one structure. The junction's potential comes from a slab of 430 atoms, with about 15 Å or more of each crystal, k-points that span 38 Å or more, a Gaussian smearing of 0.1 eV and no search for lower electronic states. Each crystal's potential comes from a bulk run of its own. The plane waves fade out smoothly around 540 eV in r²SCAN, 510 eV in PBEsol and 570 eV in LAK. The conductance per area, G, is averaged over the electrons' energies at 300 K, with the atoms at rest, and is summed over 32 inequivalent k-points in r²SCAN, on a fixed mesh of 10×6. With G₁ and G₂ the perfect crystals' ballistic conductances, the specific resistance is 1/G − (1/G₁ + 1/G₂)/2, a formula that takes the arriving electrons' directions to be randomised. 1 fΩ m² is 10⁻¹⁵ Ω m². The junction is one boundary of the periodic cell, cut midway to the next on each side, and not relaxed again. The program's second, refined self-consistent run was left out.", "structure_found_by": "The clean boundary is the lowest that r²SCAN relaxed after a search on learned potentials. The learned potential PET-MAD relaxed one O atom in each of 248 of the boundary's holes, which gave 117 unlike sites that lie within 4 Å of its plane and beside a disturbed atom. This series takes that potential's three lowest, and others spread evenly over its ranks. This one was number 1 from the lowest, and r²SCAN relaxed it, with no annealing. The guests repeat with the cell.", "tests": "For three lone O and C atoms at such boundaries in Ru and Cu, finer meshes at the boundary changed the segregation energy by at most 0.025 eV (2.5%). A finer sum over k-points, with 15 Å of each crystal in place of 11, changed the added resistance by at most 3% of itself. Thicker grains weren't tested with a guest. Without one, grains about 1.7 times as thick changed the resistance by 7% in MoSi2, by 4% in Cu and by under 2% in seven other conductors. On 15 ordered grain boundaries in 11 conductors, 25 Å of each crystal in the slab changed the resistance by at most 0.5%. As a second code, SIESTA with TBtrans repeated 21 of our smaller general boundaries and faults in PBEsol, on the same structures and by the same formula. Of those, 9 had guests, and all were drawn at random. Our DFT code's whole resistance differed from SIESTA's by a median 0.9%, and by at most 19%.", "lab_check": "We found no usable measurement of what a known amount of an impurity adds to a boundary's resistance. On elemental metals' clean boundaries this method missed its lab check, as in earlier studies, since real polycrystals resisted up to several times as much. These energies haven't been compared with measurements.", "geometry": {"chosen": "At random, from the boundaries with unlike planes on the two sides that fit a small periodic cell, are turned by over 15° and lie over 10° from a symmetric one, leaving out those near Σ3 to Σ11. It stands for a general boundary, but isn't a draw from a real film's.", "lower grain": {"plane": "(3 -4 0)", "along_x": "[0 0 -1]"}, "upper grain": {"plane": "(2 -11 10)", "along_x": "[-1 -2 -2]"}, "disorientation_deg": 52.2, "that_smallest_equivalent_rotation's_axis_from_the_boundary's_normal_deg": 90, "sigma": 75, "largest_strain_of_either_grain_in_the_plane_percent": 0.0, "r²SCAN_lattice_constants_A": [3.169, 3.169, 3.169]}, "guests_per_nm2": 0.66, "segregation_energy_eV": {"r²SCAN": -3.78, "PBEsol": -3.58, "RPBE": -3.45}, "resistance": {"r²SCAN": {"specific_resistance_fOhm_m2": 1.62, "conductance_per_fOhm_m2": 0.3514, "perfect_crystal's_ballistic_conductance_per_fOhm_m2": {"lower grain": 0.812, "upper grain": 0.82}, "percent_of_channels_reflected": {"lower grain": 56.7, "upper grain": 57.1}, "percent_that_must_reflect_for_want_of_a_channel_at_the_same_wavevector_of_this_cell": {"lower grain": 9.0, "upper grain": 9.0}, "change_in_the_resistance_on_every_other_k_point_percent": 0.7}, "PBEsol": {"specific_resistance_fOhm_m2": 1.48, "conductance_per_fOhm_m2": 0.3846, "perfect_crystal's_ballistic_conductance_per_fOhm_m2": {"lower grain": 0.887, "upper grain": 0.899}, "percent_of_channels_reflected": {"lower grain": 56.6, "upper grain": 57.2}, "percent_that_must_reflect_for_want_of_a_channel_at_the_same_wavevector_of_this_cell": {"lower grain": 8.0, "upper grain": 9.0}, "change_in_the_resistance_on_every_other_k_point_percent": 2.3}, "LAK": {"specific_resistance_fOhm_m2": 1.97, "conductance_per_fOhm_m2": 0.296, "perfect_crystal's_ballistic_conductance_per_fOhm_m2": {"lower grain": 0.711, "upper grain": 0.707}, "percent_of_channels_reflected": {"lower grain": 58.3, "upper grain": 58.1}, "percent_that_must_reflect_for_want_of_a_channel_at_the_same_wavevector_of_this_cell": {"lower grain": 9.0, "upper grain": 9.0}, "change_in_the_resistance_on_every_other_k_point_percent": -2.9}, "PBEsol+SOC": {"no_result": "It ran out of memory."}}, "its_range_across_methods_as_percent_of_their_mean": 28.8, "resistivity_that_one_such_boundary_across_a_line_every_10_nm_would_add_uOhm_cm": {"r²SCAN": 16.2, "PBEsol": 14.8, "LAK": 19.7}, "the_clean_boundary": {"r²SCAN_energy_J_m2": 2.64, "specific_resistance_fOhm_m2": {"r²SCAN": 1.63, "PBEsol": 1.48, "LAK": 2.01}}, "added_resistance": {"fOhm_m2": {"r²SCAN": -0.006, "PBEsol": 0.004, "LAK": -0.038}, "as_percent_of_the_clean": {"r²SCAN": -0.4, "PBEsol": 0.2, "LAK": -1.9}, "agreement": "It's within our margin of 1.5% in some of the methods.", "fOhm_m2_on_every_other_k_point": {"r²SCAN": 0.026, "PBEsol": 0.027, "LAK": 0.002}}, "the_boundary": {"about": "In r²SCAN, against the perfect crystal with as many atoms. An atom is disturbed if its dozen or so nearest neighbours lie, as a root mean square, over 0.27 Å from their places on either side. Those counts, the distances and the holes are of the host's atoms alone. A guest's neighbours reach to 1.25 times its shortest bond to another element, allowing for the atoms' sizes.", "guests": [{"height_over_the_boundary's_plane_A": 0.0, "neighbours_A": [["W", 2.06], ["W", 2.07], ["W", 2.14], ["W", 2.17], ["W", 2.22]], "Voronoi_volume_A3": 12.4, "Bader_charge_e": -1.29}], "the_guest_in_the_bulk": {"sort": "an added atom", "neighbours_A": [["W", 1.95], ["W", 1.95], ["W", 1.96], ["W", 1.96]], "Voronoi_volume_A3": 10.2, "Bader_charge_e": -1.31}, "farthest_that_a_host_atom_moved_A": 0.26, "with_the_guests": {"repeat's_area_A2": 150.6, "excess_volume_A3_per_A2": 0.3, "disturbed_atoms_per_nm2": 31.2, "thickness_of_their_layer_A": 5.3, "change_in_pairs_within_3.83_A_per_nm2": {"W–W": -11.3}, "shortest_distances_A": {"W–W": {"here": 2.44, "in_the_bulk": 2.74}}, "roomiest_hole's_distance_to_its_atoms_A": {"here": 2.26, "in_the_bulk": 1.77}}, "clean": {"repeat's_area_A2": 150.6, "excess_volume_A3_per_A2": 0.27, "disturbed_atoms_per_nm2": 31.2, "thickness_of_their_layer_A": 5.3, "change_in_pairs_within_3.83_A_per_nm2": {"W–W": -8.0}, "shortest_distances_A": {"W–W": {"here": 2.43, "in_the_bulk": 2.74}}, "roomiest_hole's_distance_to_its_atoms_A": {"here": 2.26, "in_the_bulk": 1.77}}}, "structure": {"repeat_in_the_plane_A": [[9.507, 0.0, 0.0], [-3.169, 15.8449, 0.0]], "lower_crystal": {"fills_the_heights_below_A": 0.0, "vectors_A": [[-3.169, 0.0, 0.0], [0.0, -15.8449, 0.0], [1.5845, -2.2183, 0.3169]], "atoms_A": [["W", -0.792, 9.032, -0.158]]}, "atoms_between_A": [["W", 0.807, 6.819, 0.157], ["W", 7.143, 6.818, 0.157], ["W", 3.972, 6.819, 0.157], ["W", 5.572, 4.602, 0.459], ["W", 2.401, 4.599, 0.46], ["W", -0.765, 4.598, 0.464], ["W", 7.151, 2.368, 0.761], ["W", 0.81, 2.369, 0.762], ["W", 3.983, 2.368, 0.762], ["W", 2.372, 0.16, 1.113], ["W", 8.709, 0.157, 1.114], ["W", 5.543, 0.155, 1.12], ["W", 0.76, 13.8, 1.441], ["W", -2.407, 13.797, 1.445], ["W", 3.93, 13.791, 1.449], ["W", -0.833, 11.572, 1.75], ["W", 5.507, 11.573, 1.755], ["W", 2.342, 11.563, 1.756], ["W", 7.105, 9.337, 2.055], ["W", 0.787, 9.334, 2.061], ["W", 3.954, 9.336, 2.07], ["W", -0.767, 7.126, 2.394], ["W", 2.404, 7.124, 2.4], ["W", 5.569, 7.132, 2.401], ["W", 0.837, 4.929, 2.666], ["W", 7.178, 4.93, 2.67], ["W", 4.009, 4.929, 2.67], ["W", 2.413, 2.688, 2.944], ["W", 5.588, 2.692, 2.948], ["W", 8.744, 2.681, 2.954], ["W", 0.764, 0.465, 3.353], ["W", 7.097, 0.461, 3.353], ["W", 3.942, 0.46, 3.361], ["W", 2.305, 14.117, 3.674], ["W", 5.481, 14.134, 3.676], ["W", -0.856, 14.135, 3.681], ["W", 0.717, 11.912, 3.925], ["W", 7.053, 11.913, 3.943], ["W", 3.891, 11.887, 3.951], ["W", -0.842, 9.635, 4.209], ["W", 2.399, 9.616, 4.273], ["W", 5.515, 9.646, 4.291], ["W", 7.194, 7.415, 4.664], ["W", 4.022, 7.422, 4.674], ["W", 0.852, 7.405, 4.687], ["W", 5.661, 5.252, 4.896], ["W", 2.485, 5.24, 4.908], ["W", -0.681, 5.234, 4.913], ["W", 0.895, 3.004, 5.051], ["W", 4.061, 3.003, 5.054], ["W", 7.231, 3.008, 5.078], ["W", 5.482, 0.756, 5.594], ["W", 2.269, 0.793, 5.646], ["W", 8.591, 0.755, 5.676], ["W", 3.774, 14.406, 5.952], ["W", -2.532, 14.502, 6.003], ["W", 0.617, 14.469, 6.008], ["W", 2.193, 12.175, 6.085], ["W", 5.376, 12.269, 6.108], ["W", -0.981, 12.263, 6.12], ["W", 0.668, 9.954, 6.22], ["W", 7.078, 9.931, 6.365], ["W", 3.977, 9.925, 6.528], ["W", 5.74, 7.707, 7.027], ["W", -0.59, 7.73, 7.107], ["W", 4.236, 5.427, 7.138], ["W", -0.514, 3.033, 7.144], ["W", 2.57, 7.572, 7.159], ["W", 2.696, 3.092, 7.161], ["W", 1.03, 5.327, 7.171], ["W", 7.411, 5.515, 7.201], ["W", 5.829, 3.277, 7.212], ["O", 5.55, 1.283, 7.698], ["W", 1.906, 10.006, 8.317], ["W", -0.835, 10.64, 8.349], ["W", 3.434, 12.267, 8.37], ["W", 6.03, 11.35, 8.398], ["W", 0.739, 12.888, 8.416], ["W", 4.961, 14.456, 8.419], ["W", -1.929, 13.576, 8.448], ["W", 2.241, 15.151, 8.52], ["W", 2.703, 0.029, 8.543], ["W", 0.111, 0.82, 8.702], ["W", 7.059, 1.53, 9.082], ["W", 4.184, 2.199, 9.186], ["W", 1.476, 3.081, 9.367], ["W", 8.375, 3.888, 9.425], ["W", 3.058, 5.272, 9.499], ["W", 5.715, 4.542, 9.504], ["W", 0.446, 6.089, 9.62], ["W", 7.317, 6.783, 9.65], ["W", 4.724, 7.463, 9.654], ["W", 2.163, 8.144, 10.061], ["W", -0.432, 8.885, 10.155], ["W", 6.438, 9.587, 10.2], ["W", 3.848, 10.399, 10.346], ["W", 1.191, 11.194, 10.53], ["W", -1.446, 11.903, 10.59], ["W", 5.417, 12.657, 10.632], ["W", 2.774, 13.422, 10.701], ["W", 0.115, 14.142, 10.761], ["W", -2.528, 14.872, 10.836], ["W", 4.343, 15.604, 10.964], ["W", 4.831, 0.466, 11.081], ["W", 2.166, 1.21, 11.208], ["W", 9.043, 1.963, 11.357], ["W", 6.371, 2.696, 11.441], ["W", 3.703, 3.439, 11.567], ["W", 1.055, 4.206, 11.696], ["W", 7.914, 4.95, 11.78], ["W", 5.276, 5.683, 11.845], ["W", 2.659, 6.394, 11.983], ["W", 0.018, 7.134, 12.117], ["W", 6.897, 7.866, 12.176], ["W", 4.282, 8.61, 12.291], ["W", 1.656, 9.358, 12.45], ["W", -0.983, 10.1, 12.541], ["W", 5.906, 10.838, 12.626], ["W", 3.284, 11.594, 12.735], ["W", 0.631, 12.349, 12.845], ["W", -2.014, 13.089, 12.926], ["W", 4.855, 13.818, 13.022], ["W", 2.205, 14.554, 13.122], ["W", -0.446, 15.293, 13.214], ["W", 0.075, 0.179, 13.324], ["W", 6.929, 0.913, 13.437], ["W", 4.281, 1.652, 13.547], ["W", 1.631, 2.389, 13.669], ["W", 8.481, 3.129, 13.773], ["W", 5.837, 3.871, 13.876], ["W", 3.202, 4.608, 13.988], ["W", 0.556, 5.347, 14.103], ["W", 7.417, 6.087, 14.203], ["W", 4.79, 6.827, 14.296], ["W", 2.162, 7.567, 14.42], ["W", -0.476, 8.303, 14.521], ["W", 6.396, 9.049, 14.62], ["W", 3.774, 9.796, 14.727], ["W", 1.138, 10.541, 14.84], ["W", -1.504, 11.281, 14.939], ["W", 5.368, 12.025, 15.043], ["W", 2.731, 12.763, 15.149], ["W", 0.088, 13.504, 15.251], ["W", -2.556, 14.242, 15.352], ["W", 4.303, 14.977, 15.46], ["W", 1.658, 15.712, 15.564], ["W", 2.18, 0.603, 15.672]], "upper_crystal": {"fills_the_heights_above_A": 15.727, "vectors_A": [[-9.507, 0.0, 0.0], [3.169, -15.8449, 0.0], [-2.6408, 0.7394, 0.1056]], "atoms_A": [["W", 9.04, 1.342, 15.78]]}}, "run_times": ["relaxations of the guest in the boundary's holes, on the learned potential PET-MAD (294 atoms): 1,053 s on 32 vCPUs (AMD EPYC).", "r²SCAN relaxation of the boundary with its guest, in our DFT code (294 atoms): 242 s on 32 vCPUs (AMD EPYC).", "r²SCAN single points of the grains' perfect crystals, in our DFT code (1 atoms): 8 s on 16 vCPUs (AMD EPYC).", "r²SCAN relaxation of the clean boundary, in our DFT code (292 atoms): 333 s on 32 vCPUs (Intel Xeon).", "relaxations of the guest in the perfect crystal's holes, on the learned potential PET-MAD (145 atoms): 71 s on 32 vCPUs (AMD EPYC).", "r²SCAN relaxation of the guest in the perfect crystal, in our DFT code, 4 runs (144 to 145 atoms): 389 to 1,197 s each on 16 vCPUs (AMD EPYC, AMD EPYC 9755, Intel Xeon 6975P-C).", "r²SCAN single point of the perfect supercell, in our DFT code (144 atoms): 247 s on 16 vCPUs (Intel Xeon).", "r²SCAN single point of the guest in the perfect crystal, in our DFT code (145 atoms): 95 s on one H100.", "r²SCAN single point of the perfect supercell, in our DFT code (144 atoms): 69 s on one H100.", "PBEsol relaxation of the bulk, in our DFT code (1 atoms): 9 s on one H200.", "PBEsol single point of the guest in the perfect crystal, in our DFT code (145 atoms): 57 s on one H100.", "PBEsol single point of the perfect supercell, in our DFT code (144 atoms): 40 s on one H100.", "RPBE relaxation of the bulk, in our DFT code (1 atoms): 7 s on one H200.", "RPBE single point of the guest in the perfect crystal, in our DFT code (145 atoms): 58 s on one H100.", "RPBE single point of the perfect supercell, in our DFT code (144 atoms): 38 s on one H100.", "r²SCAN single point of the bicrystal with its guests, in our DFT code (294 atoms): 176 s on one H100.", "r²SCAN single points of the grains' perfect crystals, in our DFT code (1 atoms): 14 s on one H100.", "PBEsol single point of the bicrystal with its guests, in our DFT code (294 atoms): 117 s on one H100.", "PBEsol single points of the grains' perfect crystals, in our DFT code (1 atoms): 24 s on one H100.", "RPBE single point of the bicrystal with its guests, in our DFT code (294 atoms): 102 s on one H100.", "RPBE single points of the grains' perfect crystals, in our DFT code (1 atoms): 13 s on one H100.", "r²SCAN single point of the bicrystal, in our DFT code (292 atoms): 171 s on one H100.", "PBEsol single point of the bicrystal, in our DFT code (292 atoms): 103 s on one H100.", "RPBE single point of the bicrystal, in our DFT code (292 atoms): 94 s on one H100.", "r²SCAN transmission in our DFT code, 2 runs (429 to 430 atoms): 804 to 898 s each on one H100.", "PBEsol transmission in our DFT code, 2 runs (429 to 430 atoms): 771 to 778 s each on one H100.", "LAK transmission in our DFT code, 2 runs (429 to 430 atoms): 882 to 926 s each on one H100.", "transmission in our DFT code, with no result as it ran out of memory, 4 runs: 33 to 49 s each on one H100.", "PBEsol+SOC transmission in our DFT code, in which at least one calculation stopped for want of memory, 4 runs: 847 to 2,347 s each on 32 vCPUs (AMD EPYC, Intel Xeon).", "r²SCAN relaxation of the boundary with its guests taken out again, in our DFT code (292 atoms): 29 s on one H100."]}